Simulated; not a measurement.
{"material": "amorphous Zr₅₁Si₃₅Hf₁₄ oxide", "nominal_atomic_percent": {"Hf": 4.67, "O": 66.67, "Si": 11.67, "Zr": 17.0}, "how_its_cells_were_made": "The learned potential PET-MAD-S 1.6 cooled 6 melts of about 100 atoms (starting temperature 3700 to 4300 K) at 81 to 94 K/ps, with its pressure corrected to DFT's, to 45% of their starting temperature, and then to 300 K in a few ps. VASP, in r²SCAN+rVV10 without spin, then relaxed each glass's atoms and volume at 0 K. Springs kept the hot anions from pairing. So fast a quench leaves more disorder than a real glass has, and the composition may really crystallise or unmix.", "cells": 6, "density": {"method": "The volume that VASP's r²SCAN+rVV10 gave after the learned potential's quench.", "known_error": "It was 4% from the measured density (root mean square) in 45 oxide glasses and dense films.", "g_per_cm3": 4.89}, "thermal_conductivity": {"method": "Calculated by the harmonic theory of Allen and Feldman, in r²SCAN+rVV10 without spin, by our plane-wave PAW DFT code. That relaxed each cell's atoms again at its volume, to 0.003 eV/Å, and found its force constants by perturbation theory, at 500 eV and Γ. They were interpolated to 4×4×4 wavevectors, with the long-ranged forces of the Born charges. A mode's diffusivity sums its couplings to the others by the heat flux, and we gave that sum's delta function a Gaussian's standard deviation of 1.2 to 1.3 meV, which is four spacings of the lower half of the modes. The modes have Bose–Einstein statistics, and the structure is frozen at every temperature. Anharmonicity, the long free paths of sound waves, any electrons' heat and a film's interfaces are left out.", "known_error": "It usually reads low, and it failed its check on films. For about 55 bulk oxide glasses at room temperature, it gave a median 0.8 of the measured value, and 0.65 to 1.1 for eight in ten. About a quarter of those were measured as diffusivities, which we multiplied by our own heat capacities. For 19 oxide and nitride films the median was 0.8 too, but that range was 0.5 to 1.6, and it predicted the changes between one laboratory's films no better than assuming none. In–Zn and In–Ga–Zn oxides read 0.45 to 0.75, and no oxide of Hf or Zr could be checked. Other temperatures are nearly unchecked, and the cold values can be much lower still, as Si₃N₄'s was at 100 K.", "numerical_tests": "In tests on three to fourteen oxide cells each, other k-points, a higher cutoff or HSE06 moved the value at 300 K by under 2%. Twice the atoms moved Al₂O₃'s by 2%, and SiO₂'s by −1 ± 8%. VASP's force constants, with our own sum, agreed within 3% in two cells.", "cautions": ["Some of these results are doubtful; see the notes after them."], "at_300_k_w_per_m_k": 0.787, "its_standard_error_over_the_cells": 0.01, "by_cell_at_300_k_w_per_m_k": {"1": 0.813, "2": 0.774, "3": 0.842, "4": 0.766, "5": 0.786, "6": 0.739}, "thermal_diffusivity_at_300_k_mm2_per_s": 0.349, "by_temperature_w_per_m_k": {"100 K": 0.392, "150 K": 0.543, "200 K": 0.651, "250 K": 0.729, "300 K": 0.787, "400 K": 0.861, "500 K": 0.904, "600 K": 0.931}, "notes_on_the_results": {"cautions": ["In cell 1, some interpolated modes away from Γ are imaginary, and are left out."]}}, "minimum_thermal_conductivity": {"method": "Cahill and Pohl's formula, for comparison, with the speeds of sound from Voigt's averages of VASP's r²SCAN+rVV10 elastic constants. For those a learned potential proposed how the ions follow a strain.", "known_error": "For about 75 oxides and nitrides, the value at 300 K was a median 1.0 times the measured one, and 0.7 to 1.6 for eight in ten. Such cells' Young's moduli average about a fifth under the measured ones, so the speeds are probably a tenth low.", "longitudinal_and_transverse_speeds_km_per_s": [5.35, 2.89], "at_300_k_w_per_m_k": 1.0, "at_high_temperature_w_per_m_k": 1.1}, "thermodynamics": {"method": "Our harmonic sums over the same r²SCAN+rVV10 modes of our DFT code, at constant volume.", "known_error": "They weren't checked against measurements. They leave out anharmonicity, expansion, the glass transition and the configurational entropy.", "heat_capacity_j_per_g_k": {"100 K": 0.178, "150 K": 0.276, "200 K": 0.354, "250 K": 0.414, "300 K": 0.461, "400 K": 0.525, "500 K": 0.564, "600 K": 0.589}, "vibrational_entropy_at_300_k_j_per_k_and_mole_of_atoms": 17.4, "zero_point_energy_mev_per_atom": 80.5}, "vibrations": {"method": "Our sums over the same harmonic r²SCAN+rVV10 modes and Allen–Feldman diffusivities of our DFT code, with the cells pooled. A participation ratio is 1 where all atoms share a mode's energy equally.", "known_error": "They weren't checked against measurements. In four cells of various glasses, VASP's wavenumbers agreed within about 5 cm⁻¹ (root mean square). So small a cell describes the lowest band poorly, and overstates a localised mode's participation ratio.", "columns": ["per cent of the modes", "their mean diffusivity in mm²/s", "per cent of the conductivity at 300 K", "their mean participation ratio at Γ", "per cent of the infrared intensity at Γ, by the Born charges of every cell"], "by_wavenumber_per_cm": {"0 to 100": [6.9, 0.677, 18.9, 0.25, 0.7], "100 to 200": [16.0, 0.437, 27.5, 0.35, 3.8], "200 to 300": [16.0, 0.331, 19.3, 0.4, 9.6], "300 to 400": [14.0, 0.271, 12.4, 0.39, 16.5], "400 to 500": [12.4, 0.262, 9.2, 0.34, 14.9], "500 to 600": [10.6, 0.251, 6.3, 0.33, 13.2], "600 to 700": [5.9, 0.278, 3.2, 0.23, 7.1], "700 to 800": [4.5, 0.164, 1.2, 0.15, 6.3], "800 to 900": [4.8, 0.133, 0.8, 0.11, 9.3], "900 to 1000": [4.8, 0.161, 0.7, 0.11, 9.3], "1000 to 1100": [3.2, 0.193, 0.4, 0.09, 7.0], "1100 to 1200": [0.8, 0.089, 0.0, 0.03, 2.0], "1200 to 1300": [0.1, 0.019, 0.0, 0.02, 0.1]}}, "dielectric_response": {"method": "Perturbation theory in r²SCAN+rVV10 by our DFT code, on a shifted 2×2×2 mesh, with the ions' part from the harmonic modes at Γ. One soft mode can dominate that part in a cell, so these are medians over every cell.", "known_error": "These weren't themselves checked against measurements. In 356 oxide cells both constants were a median 2% above those of a method in VASP, whose static constant erred by about 25% against measured oxides. That one was 1.6 to 1.8 times too high for five of nine films with much La or Zr, and only 0.4 to 0.6 of the four highest measured constants, those of Nb₂O₅, SrTa₂O₆, LaLuO₃ and a bismuth borate.", "electronic_dielectric_constant": 3.67, "static_dielectric_constant": 15.2, "mean_born_charges_e": {"Hf": 4.88, "O": -2.21, "Si": 3.55, "Zr": 4.96}}, "run_times": ["r²SCAN+rVV10 relaxation, perturbation theory with a field and Allen–Feldman sums in our DFT code, 6 runs (99 to 102 atoms): 423 to 698 s each on 16 vCPUs (AMD EPYC)."]}